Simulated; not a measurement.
{"formula": "CoRh6Pd", "space_group": "C2/m", "property": "plasma frequency and Fermi velocity", "method": {"name": "r²SCAN", "program": "The DFT code and BoltzTraP2 26.3.1", "known_error": "In our tests on 28 metals, its plasma frequencies missed the measured ones by 13% in the median and were mostly too high, most of all in the magnets Fe and FeSn, at 1.7 and 2.6 times the measured."}, "notes": ["BoltzTraP2 interpolated the bands from 16188 irreducible k-points. The sums over the Fermi surface are at 300 K, without spin–orbit coupling. The plasma frequency is Drude's, unscreened. All electrons are taken to have one mean free path λ, which isn't calculated. Correlations that make electrons heavier are left out.", "These are the figures of the magnetic order that is given, and can change much with that order.", "The remaining notes are on the crystal's structure and ground state.", "r²SCAN puts the magnetic metals Cr, Fe and Co too low in energy beside many of their compounds, so one that has been made can seem unstable, most of all where that element is among its competing phases.", "r²SCAN can give a metal moments that are too large, or that the real one lacks, and can choose the wrong order."], "caution": "The crystal's structure or ground state is in some doubt; see the notes after the results.", "structure": {"cell": {"a": 8.473, "b": 3.794, "c": 7.575, "beta": 116.56}, "sites": [["Co", "2a", 0, 0, 0], ["Rh", "4i", 0.2465, 0, 0.3672], ["Rh", "4i", 0.2517, 0, 0.8808], ["Rh", "4i", 0.4976, 0, 0.7576], ["Pd", "2c", 0, 0, 0.5]], "relaxed_in": "r²SCAN", "starting_structure": "a calculated one from the Alexandria database"}, "values": {"plasma_frequency_eV": 3.75, "rms_fermi_velocity_1e5_m_per_s": 2.51, "resistivity_times_mean_free_path_1e-16_ohm_m2": 9.93, "lowest_plasma_frequency_eV": 3.43, "highest_plasma_frequency_eV": 3.95, "resistivity_times_mean_free_path_along_best_axis_1e-16_ohm_m2": 9.18, "resistivity_times_mean_free_path_along_worst_axis_1e-16_ohm_m2": 11.2}, "ground_state": {"method": "r²SCAN", "program": "dft", "energy_above_hull_meV_per_atom": 53, "magnetic_order": "antiferromagnetic", "kind_of_order_is_decided_in_this_method": false}, "notes_on_the_results": {"notes": ["The plasma frequency is 3.95 eV at 16° from c, 3.84 along b and 3.43 at 16° from the normal to the bc plane, with a root mean square of 3.75. On their own k-mesh, these sums have 1.16 states per eV and atom at the Fermi level.", "The resistivity times λ is 9.18 × 10⁻¹⁶ Ω m² along [10−1], 9.62 along b and 11.2 at 7° from [101], with a harmonic mean of 9.93.", "The remaining notes are on the crystal's structure and ground state.", "The magnetic order is undecided, since the lowest states are too close to rank with confidence."]}, "run_times": {"this_property": ["r²SCAN single point with band energies, 95 runs (16 atoms, 507 k-points, spin-polarised): from 42 s (bands at 160 k-points) to 4.2 min (bands at 300 k-points) on 16 vCPUs, summing to 2.6 h.", "BoltzTraP2, band interpolation and Boltzmann transport, 4 runs (16 atoms): from 8 s (34 bands, 111 irreducible k-points) to 33 s (36 bands, 1,985 irreducible k-points) on 4 vCPUs (AMD EPYC), summing to 61 s.", "BoltzTraP2, band interpolation and Boltzmann transport, 2 runs (16 atoms, 36 bands): 93 s (5,459 irreducible k-points) and 22 min (16,188 irreducible k-points) on 32 vCPUs (AMD EPYC).", "Together these used 53 vCPU-hours."]}}